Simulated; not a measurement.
{"material": "amorphous SiO₂/largely crystalline HfO₂ with an oxide layer of Sc, at 3.6×10¹⁴ cations/cm²", "family": "thinner and thicker dipole layers between amorphous silica and largely crystalline hafnia", "design": {"dopant": "Sc", "codopant": null, "share": 50, "cations": 4}, "added_cations_1e14_per_cm2": {"Sc": 3.63}, "method": "Learned potentials made this structure. NEP89 quenched the two films, and PET-MAD relaxed them, and then, with every mass set to 25 u, melted the middle of the stack at 5000 K, held it at 3200 K for 4.5 ps, cooled it to 1400 K in 9 ps and then to 100 K, and relaxed it. r²SCAN at 500 eV (PAW, Γ point, dipole correction) then relaxed it for up to 12 steps, towards 0.12 eV/Å. Atoms tagged 0 stayed where the potentials put them, and those tagged 2 moved as one body. The undoped stacks' and crystalline oxides' values were calculated beforehand in the DFT code, with the same PAW files. A threshold shift is the vacuum step of a blank, which is the same stack with a layer of HfO₂, less this stack's. The blank's layer has as many cations as this one. What HSE06 adds to the blank is taken from a blank with eight. No cell was tested for whether bonds still join the silica to the hafnia.", "check_against_measurements": "At this dose the method failed its check. With La, Al and Y, mean shifts from the blank were 0.165 V off, where predicting no shift gives 0.166, though the three came out in the measured order. From the stack with no layer, which wasn't the check's zero, they were 0.05 V off. The measured values were interpolated or scaled from other doses, and the other elements and quantities are unchecked at this one. Measured with Sc alone, in other stacks: −0.05 V for a whole film of its oxide, with fixed charge taken out (Adachi et al., ECS Transactions 11(4), 157, 2007).", "limits": "There is no silicon channel, gate metal or fixed charge, and the layer was put at the interface by hand. The potentials have no explicit long-range electrostatics. PET-MAD's energies favour large dipoles more than r²SCAN's do, so it probably exaggerates differences between layers. The slab's free faces can set its gap. The melt's height is fixed by an assumed volume for each oxide, which the added thickness mostly repeats.", "note": "This is one small glass. Its step scatters from glass to glass by 0.6 to 1.2 V, depending on the layer, so only the mean of many is a prediction. A state's shares are as the DFT code divides it among the atoms, and another division would give other shares.", "zero_of_the_shifts": "The blank only adds HfO₂ to HfO₂, which should shift nothing, yet its vacuum step lies 0.21 ± 0.05 V from that of the stack with no layer, for an unknown cause. So the zero of these shifts is unsure by about that much, and those from the blank were mostly more negative than the measured ones. This layer's mean shift is negative from the blank and positive from the stack with no layer, so the calculation doesn't show which way it moves a threshold.", "threshold_shift_of_all_cells_V": {"mean": -0.007, "standard_error": 0.067, "cells": 128, "mean_from_the_stack_with_no_layer": 0.206}, "r2SCAN": {"vacuum_step_hafnia_less_silica_eV": -3.045, "slab_gap_eV": 3.165, "highest_filled_state_shares": {"Si": 0.04, "O": 0.96, "Hf": 0.0, "Sc": 0.0}, "lowest_empty_state_shares": {"Si": 0.0, "O": 0.39, "Hf": 0.6, "Sc": 0.0}, "threshold_shift_V": 1.605, "largest_force_left_eV_per_angstrom": 0.116, "dopants": {"Sc": {"effective_coordination_number": 4.99, "oxygen_bond_angstrom": 2.08, "share_of_its_oxygens_on_Si": 0.42, "share_of_its_oxygens_on_Hf": 0.68}}, "Si_O_Si_bridges": 43, "oxygens_on_one_Si": 11, "O_O_bonds": 0}, "structure_from_the_learned_potentials": {"cell_angstrom": [10.5, 10.5, 28.0], "elements": "Si Si Si O O Si O Si O O O O O Si O Si O Si O O O Si O O Si O O O O O Si Si Si O Si Si O Si O O O O Si O Si O O O O O Si Si O O O Si Si O O O Si O O Si O O O O O O O O O O Hf O Hf Hf Hf O O Hf O O O O O O Hf Hf O Hf Hf O O Hf Hf O O Hf Hf Hf O O O Hf O Hf O Hf Hf O O O O O Hf O O Hf O O O O O O O O O O Hf O O O O O Hf O O Hf O O O Hf Sc O Sc Sc Sc O O O O O", "tags": "0111111110000101010111011111001000110011111001111100000000010000100101112111222211211221122121221212212121112212111211221111212112112221212222211111111111", "positions_angstrom": [[6.223, 4.49, 6.786], [5.662, 4.545, 9.711], [7.938, 2.814, 10.847], [2.296, 4.029, 14.298], [9.118, 9.278, 12.51], [2.517, 5.289, 10.195], [1.19, 4.747, 9.44], [9.345, 7.767, 11.858], [7.572, 5.465, 13.678], [4.187, 0.811, 6.136], [7.568, 8.087, 6.238], [6.368, 3.982, 8.314], [7.666, 4.291, 6.038], [5.388, 8.871, 12.925], [9.73, 7.758, 7.719], [4.398, 1.017, 12.251], [4.166, 2.169, 8.33], [8.352, 4.092, 13.7], [9.373, 4.705, 7.973], [9.91, 3.867, 14.083], [4.904, 8.02, 14.229], [1.286, 7.809, 13.324], [4.89, 8.663, 6.591], [3.14, 1.671, 13.006], [8.278, 9.779, 13.799], [5.557, 7.6, 11.907], [6.57, 9.317, 10.664], [8.144, 3.091, 12.447], [3.679, 10.112, 8.429], [10.27, 10.38, 7.446], [7.298, 10.387, 9.682], [9.988, 9.17, 8.46], [6.169, 7.696, 7.046], [6.127, 0.39, 8.611], [6.551, 7.595, 10.396], [2.796, 5.068, 13.164], [9.416, 6.224, 5.689], [9.2, 7.764, 6.184], [9.318, 3.399, 10.132], [2.058, 5.002, 11.732], [6.118, 5.997, 10.179], [10.297, 7.537, 10.566], [1.329, 8.038, 10.334], [8.571, 9.499, 9.137], [10.389, 3.931, 8.985], [4.345, 4.935, 12.785], [7.848, 1.225, 10.466], [6.453, 3.474, 10.66], [2.434, 6.916, 9.918], [8.456, 0.883, 14.155], [9.216, 4.729, 6.343], [3.746, 9.859, 6.809], [6.428, 7.874, 8.67], [5.076, 3.48, 6.181], [2.205, 9.547, 6.269], [0.645, 10.102, 6.113], [0.906, 2.618, 6.444], [0.977, 9.071, 9.08], [0.717, 1.18, 5.641], [3.973, 4.648, 9.77], [3.995, 2.358, 6.71], [5.842, 6.102, 6.748], [2.51, 2.918, 6.318], [4.596, 0.791, 9.092], [4.388, 1.122, 10.641], [0.59, 2.769, 8.064], [10.373, 3.712, 5.767], [1.735, 8.49, 11.888], [10.183, 8.895, 5.418], [4.264, 9.916, 12.533], [5.717, 1.588, 12.966], [7.964, 7.23, 11.268], [9.816, 4.478, 20.76], [6.746, 0.679, 16.635], [8.234, 4.42, 17.079], [1.418, 8.8, 14.623], [1.067, 0.343, 21.053], [6.316, 8.251, 22.15], [2.812, 3.004, 22.152], [6.316, 9.725, 20.761], [7.979, 2.924, 18.322], [9.974, 1.891, 18.477], [6.316, 1.752, 20.567], [2.607, 3.239, 16.808], [2.71, 0.697, 16.613], [4.564, 1.708, 22.525], [1.066, 1.713, 22.525], [4.54, 0.565, 18.943], [6.25, 1.588, 18.434], [9.816, 3.006, 22.152], [2.817, 9.728, 20.766], [9.685, 7.104, 18.415], [6.313, 3.003, 22.152], [9.834, 0.687, 16.737], [1.066, 6.961, 22.526], [9.819, 8.256, 22.154], [2.844, 1.795, 18.361], [2.816, 1.755, 20.567], [1.004, 1.168, 14.803], [4.566, 0.341, 21.052], [4.564, 5.589, 21.045], [8.298, 9.79, 17.076], [6.319, 7.001, 20.563], [4.814, 2.967, 18.164], [8.062, 1.708, 22.523], [2.804, 2.183, 14.862], [4.697, 5.732, 15.233], [2.966, 7.084, 18.446], [8.067, 6.958, 22.519], [1.065, 5.594, 21.049], [6.228, 6.75, 18.39], [1.062, 4.155, 22.579], [8.574, 9.074, 15.22], [1.06, 6.147, 18.861], [9.792, 5.751, 16.947], [4.564, 4.149, 22.573], [9.825, 2.101, 15.036], [7.745, 8.104, 18.044], [9.822, 1.757, 20.568], [2.817, 8.253, 22.152], [4.769, 2.75, 15.391], [1.077, 3.149, 18.786], [6.705, 9.632, 13.491], [8.144, 0.437, 18.904], [8.064, 4.15, 22.574], [8.122, 5.716, 18.9], [9.818, 9.728, 20.765], [6.369, 5.173, 17.095], [10.298, 7.15, 13.082], [6.315, 4.475, 20.76], [1.162, 9.883, 16.345], [1.1, 0.589, 18.831], [4.567, 6.956, 22.519], [2.815, 7.005, 20.565], [9.826, 7.007, 20.566], [2.786, 5.769, 16.924], [8.065, 5.59, 21.048], [4.761, 7.706, 17.433], [2.813, 4.477, 20.764], [8.066, 0.339, 21.052], [4.568, 9.398, 22.577], [8.064, 9.4, 22.578], [1.068, 9.403, 22.582], [4.41, 4.352, 16.655], [1.087, 4.567, 17.358], [4.501, 5.744, 18.984], [3.609, 7.378, 15.558], [5.689, 6.098, 13.471], [6.432, 1.715, 14.725], [10.191, 8.805, 17.508], [7.748, 3.312, 15.167], [2.361, 6.606, 13.79], [10.024, 3.212, 16.772], [2.328, 8.436, 17.132]]}, "structure_after_r2SCAN": {"cell_angstrom": [10.5, 10.5, 28.0], "elements": "Si Si Si O O Si O Si O O O O O Si O Si O Si O O O Si O O Si O O O O O Si Si Si O Si Si O Si O O O O Si O Si O O O O O Si Si O O O Si Si O O O Si O O Si O O O O O O O O O O Hf O Hf Hf Hf O O Hf O O O O O O Hf Hf O Hf Hf O O Hf Hf O O Hf Hf Hf O O O Hf O Hf O Hf Hf O O O O O Hf O O Hf O O O O O O O O O O Hf O O O O O Hf O O Hf O O O Hf Sc O Sc Sc Sc O O O O O", "tags": "0111111110000101010111011111001000110011111001111100000000010000100101112111222211211221122121221212212121112212111211221111212112112221212222211111111111", "positions_angstrom": [[6.223, 4.49, 6.786], [5.667, 4.512, 9.7], [7.944, 2.771, 10.802], [2.465, 3.931, 14.253], [9.238, 9.158, 12.333], [2.544, 5.25, 10.139], [1.188, 4.746, 9.426], [9.428, 7.616, 11.75], [7.733, 5.35, 13.647], [4.187, 0.811, 6.136], [7.568, 8.087, 6.238], [6.368, 3.982, 8.314], [7.666, 4.291, 6.038], [5.488, 8.8, 12.867], [9.73, 7.758, 7.719], [4.462, 0.921, 12.204], [4.166, 2.169, 8.33], [8.489, 3.964, 13.619], [9.373, 4.705, 7.973], [10.062, 3.708, 13.926], [5.103, 7.906, 14.179], [1.359, 7.682, 13.228], [4.89, 8.663, 6.591], [3.216, 1.643, 12.887], [8.408, 9.634, 13.625], [5.594, 7.54, 11.841], [6.592, 9.284, 10.666], [8.159, 2.961, 12.413], [3.679, 10.112, 8.429], [10.27, 10.38, 7.446], [7.292, 10.364, 9.668], [9.988, 9.17, 8.46], [6.169, 7.696, 7.046], [6.127, 0.39, 8.611], [6.579, 7.555, 10.347], [2.904, 4.964, 13.075], [9.416, 6.224, 5.689], [9.2, 7.764, 6.184], [9.326, 3.39, 10.133], [2.106, 4.925, 11.682], [6.13, 5.961, 10.147], [10.372, 7.365, 10.466], [1.37, 7.971, 10.254], [8.571, 9.499, 9.137], [10.389, 3.931, 8.985], [4.445, 4.861, 12.663], [7.86, 1.192, 10.438], [6.464, 3.448, 10.657], [2.497, 6.874, 9.845], [8.648, 0.717, 13.98], [9.216, 4.729, 6.343], [3.746, 9.859, 6.809], [6.428, 7.874, 8.67], [5.076, 3.48, 6.181], [2.205, 9.547, 6.269], [0.645, 10.102, 6.113], [0.906, 2.618, 6.444], [0.977, 9.071, 9.08], [0.717, 1.18, 5.641], [3.99, 4.603, 9.726], [3.995, 2.358, 6.71], [5.842, 6.102, 6.748], [2.51, 2.918, 6.318], [4.596, 0.791, 9.092], [4.38, 1.044, 10.626], [0.59, 2.769, 8.064], [10.373, 3.712, 5.767], [1.774, 8.406, 11.812], [10.183, 8.895, 5.418], [4.318, 9.84, 12.59], [5.815, 1.482, 12.84], [8.002, 7.146, 11.213], [10.019, 4.123, 20.53], [6.933, 0.418, 16.421], [8.443, 4.151, 16.906], [1.486, 8.671, 14.521], [1.27, -0.012, 20.823], [6.519, 7.897, 21.92], [3.015, 2.65, 21.922], [6.519, 9.371, 20.53], [8.188, 2.627, 18.131], [10.171, 1.611, 18.258], [6.518, 1.398, 20.337], [2.839, 3.042, 16.704], [2.968, 0.491, 16.427], [4.767, 1.354, 22.295], [1.268, 1.359, 22.295], [4.754, 0.249, 18.73], [6.448, 1.294, 18.209], [10.018, 2.652, 21.922], [3.02, 9.373, 20.536], [9.879, 6.826, 18.191], [6.515, 2.649, 21.922], [9.989, 0.438, 16.527], [1.268, 6.607, 22.296], [10.022, 7.901, 21.924], [3.092, 1.54, 18.162], [3.019, 1.401, 20.337], [1.214, 1.024, 14.7], [4.768, -0.013, 20.822], [4.766, 5.235, 20.815], [8.478, 9.513, 16.858], [6.522, 6.647, 20.333], [5.026, 2.677, 17.989], [8.264, 1.354, 22.293], [2.992, 2.058, 14.757], [4.892, 5.572, 15.098], [3.16, 6.832, 18.247], [8.269, 6.604, 22.289], [1.268, 5.24, 20.819], [6.43, 6.476, 18.179], [1.264, 3.801, 22.348], [8.698, 8.842, 14.999], [1.251, 5.847, 18.66], [9.988, 5.496, 16.731], [4.767, 3.795, 22.343], [10.027, 1.916, 14.831], [7.946, 7.799, 17.812], [10.024, 1.403, 20.338], [3.019, 7.899, 21.922], [4.976, 2.569, 15.257], [1.263, 2.85, 18.606], [6.811, 9.586, 13.398], [8.325, 0.113, 18.695], [8.267, 3.796, 22.344], [8.333, 5.419, 18.698], [10.021, 9.373, 20.535], [6.584, 4.914, 16.901], [10.376, 7.012, 12.989], [6.518, 4.12, 20.53], [1.355, 9.708, 16.259], [1.306, 0.262, 18.562], [4.77, 6.602, 22.289], [3.017, 6.65, 20.335], [10.029, 6.653, 20.336], [2.957, 5.563, 16.721], [8.267, 5.235, 20.818], [4.949, 7.472, 17.315], [3.015, 4.123, 20.533], [8.268, -0.015, 20.822], [4.77, 9.044, 22.347], [8.267, 9.045, 22.348], [1.271, 9.049, 22.352], [4.621, 4.178, 16.51], [1.286, 4.312, 17.163], [4.69, 5.414, 18.737], [3.766, 7.196, 15.409], [5.846, 5.98, 13.32], [6.621, 1.517, 14.545], [10.359, 8.547, 17.318], [7.93, 3.127, 15.058], [2.479, 6.508, 13.696], [10.234, 2.963, 16.598], [2.521, 8.229, 16.988]]}, "run_times": ["melt and quench of 2 cells with the learned potential PET-MAD, 64 runs (154 atoms): 1,883 to 4,346 s each on 4 vCPUs (AMD EPYC, Intel Xeon).", "r²SCAN relaxation, 128 runs (154 atoms): 101 to 874 s each on 16 vCPUs (AMD EPYC, Intel Xeon).", "HSE06 single point, 4 runs (154 atoms): 328 to 434 s each on 16 vCPUs (AMD EPYC)."]}